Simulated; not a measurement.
{"formula": "BaZn3", "space_group": "P6_3/mmc", "property": "orbital make-up of the electronic states", "method": {"name": "r²SCAN, with Löwdin's projections of the states", "program": "our DFT code", "known_error": "In our tests on 61 crystals, our DFT code and VASP agreed within 0.05 eV on a centre and 1 point on a share nine times in ten, but another choice of orbitals often changes a share by 10 to 60% of itself, and typically moves a centre by 0.1 eV, or by 0.3 for an early metal's d and 0.7 for a metal's p."}, "notes": ["Our DFT code projects the states on free atoms' orbitals, made orthogonal by Löwdin's method, and our own script averages over energy, so counts and shares are approximate.", "A shell's centre is the mean energy of the middle 80% of its filled states, over all its element's atoms, and its marks are the means around their 10% and 90% points. Its count includes its share of the bonds, so a formally empty shell has one too.", "In our tests against measurement (in arXiv:1505.05245 and arXiv:2007.11150), r²SCAN put the d states of Zn and Cd 1.6 to 3.2 eV too high.", "Energies are from the Fermi level, and states are counted down to −17 eV. A shell may have gaps between its marks, so its centre is a mean and needn't be a level. Weight in a distant band can pull a mark far out, and the centre too.", "Densities of states are of both spins, and are converged to about 5%, except beside narrow peaks and in dips. Those at the Fermi level are averaged over about 0.1 eV, so beside a steep edge they take in its tail.", "The empty d shell of Ba is projected on for the shares, and not for the counts.", "The d shell of Ba is wide enough to take in part of the neighbours' states, so its weight at the Fermi level can be too high.", "These states are calculated without spin–orbit coupling, which would split Ba 5p."], "caution": "Some of these results are doubtful; see the notes after them.", "structure": {"cell": {"a": 7.473, "c": 4.249}, "sites": [["Ba", "2c", "1/3", "2/3", 0.25], ["Zn", "6h", 0.8816, 0.7632, 0.25]], "relaxed_in": "r²SCAN", "starting_structure": "a calculated one from the Alexandria database"}, "values": {"filled_shells": {"Ba 5p": {"electrons_per_atom": 6.0, "centre_eV": -13.88, "lower_mark_eV": -14.1, "upper_mark_eV": -13.8}, "Zn 3d": {"electrons_per_atom": 10.0, "centre_eV": -7.33, "lower_mark_eV": -7.9, "upper_mark_eV": -6.9}}, "states_at_the_fermi_level_per_eV_per_atom": 0.46, "mean_states_per_eV_per_atom_in_ranges_from_the_fermi_level": {"−1.5 to 0 eV": 0.49, "−0.3 to 0 eV": 0.57, "0 to 0.3 eV": 0.38, "0 to 1.5 eV": 0.52}, "shares_at_the_fermi_level_percent": {"Ba 5d": 47, "Zn 3d": 1, "the rest": 52}, "states_at_the_fermi_level_per_eV_per_atom_of_its_element": {"Ba 5d": 0.88, "Zn 3d": 0.005}}, "ground_state": {"method": "r²SCAN", "program": "our DFT code", "energy_above_hull_meV_per_atom": 59, "magnetic_order": "none"}, "notes_on_the_results": {"notes": ["Within 1.5 eV of the Fermi level the density of states, per eV and atom and averaged over about 0.1 eV, is highest (0.97) at +0.80 eV. It stays above half of that from +0.48 to +1.08 eV. Within 1.5 eV of the Fermi level it is lowest (0.24) at the upper end of that range.", "The rest of the states lies in shells that aren't named, such as most elements' outer s, or in no orbital, as between the atoms. At the Fermi level it is so large that the named shells are a poor description. Most metals' empty p shells aren't projected on, so their neighbours' counts and shares take in part of that weight.", "The remaining notes are on the crystal's structure and ground state.", "Another structure of this formula, one from OQMD in space group Pmmn, lies 37 meV per atom below the crystal."]}, "run_times": {"this_property": ["Our DFT code, r²SCAN single point with density of states, 2 runs (8 atoms, 324 k-points, 1,600-point k-mesh for the density of states): 66 to 73 s each on 4 vCPUs (Intel Xeon).", "Of these, the runs added for the analysis of the shells (methods run: r²SCAN) used 4.4 vCPU-minutes.", "Of these, the runs added for the analysis of the Fermi level (methods run: r²SCAN) used 4.9 vCPU-minutes.", "A calculation may also rest on runs that weren't added for it."]}}